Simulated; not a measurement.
{"property": "binding of a point defect to a dislocation", "host": "Si", "host_structure": "diamond-cubic", "dislocation": "90° Shockley partial", "burgers_vector": "1/6⟨112⟩, 2.22 Å long", "line": "⟨110⟩", "glide_plane": "{111}", "form": "glide set, with the double-period reconstruction", "defect": "W in place of Si", "series": ["Substitutes for Si, and its vacancy, at the 90° Shockley partial (double period) in Si, by defect", "W in place of Si at the dislocations of Si, by dislocation", "Substitutional W at the 90° Shockley partial (double period) in diamond-cubic elements, by host"], "definition": "The defect's energy in the perfect crystal less that at its best place found at the core, each over the same cell without it, so that a positive value means attraction. The defect is defined by the atoms added and removed, and may take any shape. The main value has the Fermi level at the middle of each method's own gap, and on each side the charge that HSE06 makes stable there, among those found. The cores' own bands keep their filling.", "cell": "A periodic cell of 576 atoms, 15.4 Å long along the line, has two straight dislocations of opposite sign, joined by a ribbon of intrinsic stacking fault. Each lies 19 Å from the nearest other, and the cell was strained to cancel its mean stress, except along the line. One dislocation takes the defect.", "method": "Plane-wave PAW DFT in our DFT code, at 0 K, with no vibrations or spin–orbit coupling. Every run has a cutoff of 330 eV (the middle of its fade, and below the program's default for many elements) and Gaussian smearing of 0.01 eV. r²SCAN relaxed the structures, at its own lattice. The values in HSE06 and a dielectric-dependent r²SCAN hybrid (8.5% exact exchange, which is 1/ε∞ in r²SCAN) are single points on those. Each supercell's energy follows our DFT code's search for lower electronic states, magnetic ones included. The reference is a perfect supercell of 576 atoms with the same length along the line. Forces are under 0.02 eV/Å, at the k-point (¼, ¼, ¼). Charged cells have Kumagai and Oba's correction, with r²SCAN's static permittivity (a mean of 11.7), and the two cells are aligned by the potential at the atoms farthest from the cores. A charge counts only where our own test finds its carriers bound to the defect, and not spread through the cell or along a core. A carrier that only a hybrid's own relaxation would trap is missed.", "search": "At the core the learned potential PET-MAD made 79 relaxations, from unlike sites and from random leaps. At each charge of the main search another learned potential relaxed 59 starts. DFT relaxed 27 structures: the lowest of those and some sites picked for their strain or bonding, and at other charges its own lowest and some with a bond opened. The perfect crystal was searched likewise, with 13 in DFT.", "known_errors": "This kind of calculation missed its small check against measurements. In Si, r²SCAN binds neutral O 44% and neutral B 90% more strongly than measured, and neutral Au 53% more weakly, though measurements average over sites. A weaker check of sites, mostly against images of nitride alloys, passed with 9 of 10: in eight cases in GaN, AlN and diamond (four from one experiment) r²SCAN puts the solute on the observed side of the core, as its size alone would, and in GaN it picks the dislocation that gathers more Al, but not the one that gathers more Mg. Binding energies in other hosts, and the charge levels, are unchecked. In 15 repeats, a cell with 1.8 times the atoms changed r²SCAN's binding by 0.025 eV (3%) on average, and by up to 0.08 eV (20%) for a charged dopant in GaAs. In 5, a longer line changed it by 0.016 eV (1%) on average. In 29 random cases, two searches from different seeds, one twice as wide and neither with exchanges of atoms, gave main values within 0.05 eV in 25. For a vacancy and an interstitial in SiC they differed by 0.6 and 0.7 eV (19 and 66%). In 6 cases the energy at some charge differed by over 0.1 eV, so the other charges and the levels are less sure. On 67 bindings in 14 semiconductors, r²SCAN in VASP differed by 0.024 eV (2%) on average, and at most by 0.18 eV (43%), for Cu in InP. That leaves out five in which VASP ended in another spin state, and those in which it gave no value. In 58 tests of r²SCAN, PBEsol and RPBE on small cells, these settings gave forces within 0.5% of those at 600 eV with the default cores.", "charge": {"at_the_core": -1, "in_the_perfect_crystal": 0}, "binding_energy_eV": {"r²SCAN": 0.85, "HSE06": 0.88, "dielectric-dependent r²SCAN hybrid": 0.8}, "agreement": "All find attraction. They span 0.08 eV, or 9% of their mean size.", "by_charge": {"+2": {"r²SCAN at the core": "8 Si at 2.39–2.98 Å, 0.0 μB, but not stable while the clean core is neutral, so the core itself may hold these carriers", "r²SCAN in the perfect crystal": "9 Si at 2.40–2.87 Å, 0.0 μB, and metastable, as freeing carriers to a band gains 0.95 eV"}, "+1": {"r²SCAN at the core": "8 Si at 2.38–2.97 Å, 1.0 μB, but not stable while the clean core is neutral, so the core itself may hold these carriers", "r²SCAN in the perfect crystal": "9 Si at 2.41–2.91 Å, 1.0 μB, and metastable, as freeing carriers to a band gains 0.79 eV"}, "0": {"r²SCAN at the core": "5 Si at 2.33–2.66 Å, 0.0 μB", "r²SCAN in the perfect crystal": "4 Si at 2.44 Å, 2.0 μB", "binding_eV": {"r²SCAN": 0.84, "HSE06": 0.84}}, "−1": {"r²SCAN at the core": "5 Si at 2.33–2.66 Å, 1.0 μB", "r²SCAN in the perfect crystal": "4 Si at 2.41 Å, 1.0 μB", "binding_eV": {"r²SCAN": 1.25, "HSE06": 1.41}}, "−2": {"r²SCAN at the core": "6 Si at 2.35–2.69 Å, 0.0 μB, but not stable while the clean core is neutral, so the core itself may hold these carriers", "r²SCAN in the perfect crystal": "4 Si at 2.39 Å, 0.0 μB, and metastable, as freeing carriers to a band gains 0.25 eV"}}, "charge_levels": {"about": "Transitions between the charges that count, in eV above the perfect crystal's valence edge, so with no shallow, hydrogen-like ones. HSE06 has only the charges that r²SCAN makes stable in or near its gap, at the core or in the crystal. The core's are given only within the window in which the clean core stays neutral, as judged by the clean array's bands and by opening a bond to trap two carriers.", "r²SCAN": {"crystal's_gap": 0.77, "in_the_perfect_crystal": "none found", "window": [0.07, 0.59], "at_the_core": {"0/−1": 0.38}, "binding_eV_with_the_Fermi_level_at_the_window's_ends": [0.84, 1.05]}, "HSE06": {"crystal's_gap": 1.15, "in_the_perfect_crystal": {"0/−1": 1.11}, "window": [0.09, 0.97], "at_the_core": {"0/−1": 0.54}, "binding_eV_with_the_Fermi_level_at_the_window's_ends": [0.84, 1.27]}}, "by_place": {"about": "r²SCAN's binding at each unlike place that it relaxed, with the charge 0 there and in the perfect crystal.", "columns": ["x from the core's middle (Å)", "y", "the clean site's volume (% over the crystal's)", "nearest atoms", "binding (eV)"], "rows": [[0.0, 0.4, 2.3, "5 Si at 2.33–2.66 Å, with 0 μB, for 2 in the crystal", 0.84], [0.7, -1.4, 2.3, "7 Si at 2.39–2.79 Å, with 0 μB, for 2 in the crystal", 0.75], [0.0, 0.4, 2.2, "5 Si at 2.33–2.64 Å, with 0 μB, for 2 in the crystal", 0.68], [-1.4, -0.8, 0.8, "7 Si at 2.39–2.82 Å", 0.52], [1.3, -0.5, 0.0, "6 Si at 2.39–2.72 Å", 0.49], [1.4, 1.0, 2.3, "6 Si at 2.39–2.90 Å", 0.29], [-1.3, -0.9, 0.0, "7 Si at 2.39–2.82 Å, with 0 μB, for 2 in the crystal", 0.28], [0.1, 2.8, 6.6, "4 Si at 2.46–2.50 Å", 0.28], [-11.0, -8.9, 0.1, "4 Si at 2.44 Å", 0.0, "between the dislocations"], [-2.1, -3.0, -5.9, "6 Si at 2.34–2.76 Å, with 0 μB, for 2 in the crystal", -0.29]]}, "structures_in_r²SCAN": {"about": "Of the main states. Atoms are given in Å from the guest, with z along the line, and at the core y normal to {111}. The crystal's nearest neighbours are 2.36 Å apart. A Löwdin charge depends on its basis, and suits only a comparison of the two places.", "clean_core": {"period_ang": 7.7, "in_7.70_ang_of_line": {"rings_of_3_4_5_or_7_atoms": {"5": 4, "7": 8}, "atoms_without_their_four_usual_neighbours": {}}, "shortest_and_longest_bonds_ang": {"Si–Si": [2.31, 2.46]}, "least_and_greatest_bond_angle_deg": [94, 134]}, "at_the_core": {"ang_from_the_core's_middle": 0.3, "side": "level with its middle", "clean_site's_Voronoi_volume_percent_over_the_crystal's": 2.3, "clean_site's_neighbours": {"Si": 4}, "electron's_potential_energy_at_the_clean_site_over_the_far_atoms'_eV": -0.11, "nearest_atoms": "5 Si at 2.33–2.66 Å", "ang_off_its_site": 0.81, "host_atoms_that_moved_over_0.3_bonds": 1, "Lowdin_charge_e": 0.27, "moment_added_to_the_cell_muB": 1.0, "guest's_Hirshfeld_moment_muB": 0.67, "charge_correction_eV": 0.06, "atoms": ["W 0.00 0.00 0.00", "Si 0.13 -0.87 -2.16", "Si 0.81 -0.69 2.20", "Si 0.04 2.41 -0.47", "Si -2.48 -0.62 -0.47", "Si 2.52 -0.67 -0.52", "Si 0.14 -2.89 1.40", "Si -1.16 3.26 1.45", "Si -0.65 0.18 3.78", "Si 0.21 -3.17 -2.44", "Si -3.77 0.21 1.35", "Si 2.29 3.27 -0.50", "Si 1.17 -3.89 -0.45", "Si 3.93 0.15 1.24", "Si -0.58 0.18 -4.14", "Si -1.16 3.32 -2.33", "Si -0.10 2.49 3.43", "Si -3.04 -2.92 -0.49"]}, "in_the_perfect_crystal": {"nearest_atoms": "4 Si at 2.44 Å", "ang_off_its_site": 0.0, "host_atoms_that_moved_over_0.3_bonds": 0, "Lowdin_charge_e": 0.45, "moment_added_to_the_cell_muB": 2.0, "guest's_Hirshfeld_moment_muB": 1.46, "relaxation_volume_from_the_cell's_pressure_ang3": 6.2, "atoms": ["W 0.00 0.00 0.00", "Si 1.15 -0.82 -1.99", "Si 1.15 -0.82 1.99", "Si 0.00 2.44 0.00", "Si -2.30 -0.81 0.00", "Si -0.01 0.00 3.87", "Si -0.01 0.00 -3.87", "Si -1.12 3.16 1.94", "Si 3.36 0.00 1.93", "Si 2.24 3.16 0.00", "Si -3.36 0.00 1.94", "Si -3.36 0.00 -1.94", "Si -1.12 3.16 -1.94", "Si -2.23 -3.17 0.00", "Si 1.12 -3.17 1.93", "Si 1.12 -3.17 -1.93", "Si 3.36 0.00 -1.93"]}}, "run_times": ["r²SCAN relaxation of the host alone in the dipole's cell, with a search for lower electronic states, in our DFT code (576 atoms): 339 s on 32 vCPUs (AMD EPYC).", "a search of a defect's sites and shapes, with the learned potential PET-MAD, 2 runs (576 atoms): 301 to 308 s each on 16 vCPUs (AMD EPYC, Intel Xeon).", "r²SCAN relaxation of the defect in the dipole's cell, with a search for lower electronic states, in our DFT code, 27 runs (576 atoms): 47 to 267 s each on one H100.", "relaxations with a learned potential, and not DFT, 10 runs (576 atoms): 5 to 19 s each on one shared H100.", "r²SCAN relaxation of the host after the guest has left, in the dipole's cell, with a search for lower electronic states, in our DFT code, 2 runs (576 atoms): 27 to 28 s each on one H100.", "HSE06 single point of the defect in the dipole's cell, with a search for lower electronic states, in our DFT code, 4 runs (576 atoms): 61 to 149 s each on one H100.", "HSE06 single point of the host alone in the dipole's cell, with a search for lower electronic states, in our DFT code (576 atoms): 44 s on one H200.", "r²SCAN relaxation of carriers that the clean core traps, in the dipole's cell, with a search for lower electronic states, in our DFT code, 2 runs (576 atoms): 328 to 339 s each on 32 vCPUs (AMD EPYC).", "dielectric-dependent r²SCAN hybrid single point of the defect in the dipole's cell, with a search for lower electronic states, in our DFT code (576 atoms): 98 s on one H100.", "dielectric-dependent r²SCAN hybrid single point of the host alone in the dipole's cell, with a search for lower electronic states, in our DFT code (576 atoms): 54 s on one H200.", "r²SCAN relaxation of the host alone in the perfect supercell, with a search for lower electronic states, in our DFT code (576 atoms): 321 s on 32 vCPUs (AMD EPYC).", "r²SCAN relaxation of the defect in the perfect supercell, with a search for lower electronic states, in our DFT code, 13 runs (576 atoms): 43 to 161 s each on one H100.", "HSE06 single point of the defect in the perfect supercell, with a search for lower electronic states, in our DFT code, 3 runs (576 atoms): 59 to 161 s each on one H100.", "HSE06 single point of the host alone in the perfect supercell, with a search for lower electronic states, in our DFT code (576 atoms): 47 s on one H100.", "dielectric-dependent r²SCAN hybrid single point of the defect in the perfect supercell, with a search for lower electronic states, in our DFT code (576 atoms): 68 s on one H100.", "dielectric-dependent r²SCAN hybrid single point of the host alone in the perfect supercell, with a search for lower electronic states, in our DFT code (576 atoms): 56 s on one H200."]}